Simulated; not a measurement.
{"fragment": "Si2H6", "formula": "Si2H6", "covered_by": "Br*, 8 in the cell, or 6.4 a nm²", "face": "tetragonal WSi₂(112)", "about": "Part of a network of reactions for the thermal atomic layer deposition of WSi2 on itself. The slab was cut from the crystal at rev-vdW-DF2's lattice (a = 3.226, c = 7.858 Å), and is 8.4 Å thick, with its lowest 57% of atoms held and Si outermost. In rev-vdW-DF2 it had the lowest surface energy of 19 endings of 9 low-index faces that aren't polar, each in its smallest cell, at chemical potentials midway between those of the film's equilibria with its two neighbouring solids. In rev-vdW-DF2's tests of this slab with Cl, CO and an adatom, a finer k-mesh than the energies' moved an energy of adsorption by up to 0.005 eV (0.3%), a wider cell (where the site was the same) by 0.04 eV (2.4%), and more held layers by 0.09 eV (5.5%), where the percentages are of those energies' mean size. Its outer atoms shift off their symmetric places, in patterns that lie within 0.02 eV a cell of one another. The film is taken to be this form of the crystal, though it may grow in another, or be amorphous.", "method": "Plane-wave PAW DFT in our DFT code. rev-vdW-DF2 made the structures and vibrations, from starts that learned potentials proposed, and r²SCAN+rVV10, optB88-vdW and RPBE are single points on those structures. optB88-vdW is close kin to rev-vdW-DF2, so their agreement shows little. RPBE has no dispersion, so it binds large fragments too weakly, to the slab and to each other. A star marks what is adsorbed. Energies are electronic, with no zero-point energy unless they say so. PET-MAD ran with D3 dispersion. The slab is W24Si60, with its lowest 48 atoms held, in a cell of 1.24 nm² by 27.5 Å, with a dipole correction. Its k-mesh is 2×2 shifted for structures and 3×3 for energies, which are extrapolated from a Gaussian smearing of 0.2 eV. Each energy had a search for lower electronic states. rev-vdW-DF2's also tested for a magnet, and the other methods have spin only where it found one. In a bond or a structure the slab's atoms are marked (s) and the layer's (l), and z is from the slab's highest atom under the layer alone. Atoms count as bonded within 1.22 times the sum of their covalent radii plus 0.1 Å, and hollows of different stacking aren't told apart. Wavenumbers are with the slab held still, so by the reduced mass the stretch of a bond to one of its atoms is too low, by up to about half where that atom is much the lighter. The layer is held still too, so the stretch of a heavy atom's bond to one of its light atoms can be several times too low. The layer's copies are spectators, and whatever the equation names is added to them. Every structure has that same count, which stay whole on the slab but are arranged anew, and its energy is taken against the layer alone, as its own search arranged it, which needn't be the lowest way. What is added can squeeze the spectators into the rest of a small cell, which can cost more than on a wide face at this coverage. Only a metal atom that is added, bare or in a complex, may bond to spectators, and not if one of its ligands is their like. Any other bond to one counts as another species, and so as another step. Whether such a layer would form, or last at a process's temperature, isn't tested here.", "the_layer_alone_in_rev-vdW-DF2": {"copies_by_their_bonds": {"Br to 1 Si": 6, "Br to 1 Si and 1 W": 2}, "it_rebuilds_the_face": "It moves atoms of the slab by up to about 0.9 Å."}, "known_errors": ["Against 9 binding energies of H, O and small molecules on Ru, Rh and Ir, derived from measurements, the mean absolute error was 0.33 eV (29% of the mean size) in rev-vdW-DF2, 0.49 (43%) in r²SCAN+rVV10, 0.33 (29%) in optB88-vdW and 0.29 (25%) in RPBE. In rev-vdW-DF2, all of them were too strong. RPBE's error is mostly that of NH₃ and two alkanes, which it binds too weakly or not at all. In rev-vdW-DF2, 7 differences between them of over 0.2 eV (0.61 on average) were 25% off, and 100% had the right sign. So rev-vdW-DF2 missed our pass mark (0.2 eV and 25%, with differences under 50% off and 85% right in sign). Trends between faces are barely tested. No measured case had a halogen, a precursor or a large ligand, or was on Mo or a compound.", "That check is of clean faces. Among spectators only two values were checked, water's binding among O on Ru and CO's barrier to burning among O on Rh (with 0.44 of a layer, against the measured 0.5), and the mean absolute error was 0.18 eV (20% of the mean size) in rev-vdW-DF2, 0.33 (37%) in r²SCAN+rVV10, 0.18 (21%) in optB88-vdW and 0.27 (30%) in RPBE. These are too few for a pass.", "A lower arrangement may exist. A fragment that is no step's reactant has seldom had such a start.", "Of 161 random states and tops on covered faces, a search twice as long from another seed found one lower by over 0.1 eV for 29 (18%), by 1.12 eV at most, and only a higher one for 25. It found one for 1 of the 2 that had none.", "In 14 random cases with no spin in the narrower cells, VASP's r²SCAN+rVV10 gave the saddles' heights over their two ends within 0.008 eV of this program's on average (1.0% of their mean size), and 0.04 eV at worst."], "search": "The learned potential PET-MAD relaxed 112 starts, and then 64 changes to the lowest. The starts brought the free molecule down onto the layer or into a hole in it, or took its poses from the clean face, so a lower form may lie behind a barrier. Some were set aside, as one of the slab's atoms left its site (1 start). Another learned potential relaxed the lowest again. DFT relaxed 5 of the proposed structures.", "reaction": "Si2H6(g) → Si2H6*", "its_energy_eV": {"covered": {"rev-vdW-DF2": -0.34, "r²SCAN+rVV10": -0.35, "optB88-vdW": -0.47, "RPBE": 0.32, "range": "0.79 eV, 214% of their mean size (0.13 eV without RPBE)", "signs": "differ, but only by RPBE's"}, "clean": {"rev-vdW-DF2": -0.39, "r²SCAN+rVV10": -0.38, "optB88-vdW": -0.46, "RPBE": 0.2}}, "rise_from_the_clean_face_eV": {"rev-vdW-DF2": 0.05, "r²SCAN+rVV10": 0.03, "optB88-vdW": 0.0, "RPBE": 0.12, "range": "0.12 eV, of values near zero (0.05 eV without RPBE)", "signs": "too near zero to tell"}, "in_rev-vdW-DF2": {"bonded": "it lies clear of the slab", "bonded_on_the_clean_face": "no bond to the slab", "bonds_to_the_slab_Å": "none, and the nearest contact is 3.41 Å", "own_bonds_Å": {"Si1–H2": 1.49, "Si1–H3": 1.5, "Si1–H4": 1.49, "Si1–Si5": 2.35, "Si5–H6": 1.5, "Si5–H7": 1.49, "Si5–H8": 1.5}, "bader_charge_e": 0.0, "bader_charges_e": {"Si1": 1.97, "H2": -0.65, "H3": -0.65, "H4": -0.64, "Si5": 1.91, "H6": -0.65, "H7": -0.64, "H8": -0.65}, "work_function_eV": {"the_layer_alone": 5.37, "with_it": 5.36}, "wavenumbers_cm-1": "39 41 55 81 99 131 236 368 390 419 607 617 806 885 899 908 921 925 2134 2143 2144 2148 2158 2162", "to_the_nearest_spectators_Å": ["H8–Br(l) 3.66", "Si1–Br(l) 3.72", "Si1–Br(l) 3.79"], "structure_Å": "Si1 0.00 0.00 4.01; H2 0.06 0.07 2.52; H3 1.34 0.39 4.56; H4 -1.02 0.97 4.51; Si5 -0.51 -2.18 4.72; H6 -1.83 -2.63 4.18; H7 -0.56 -2.24 6.21; H8 0.53 -3.14 4.25; Br(l) 0.41 -6.21 2.26; Br(l) -3.25 -0.22 2.22; Br(l) 0.80 3.22 2.18"}, "notes_on_the_results": {"doubts": ["Si2H6*, with the layer, moves an atom of the slab by about 0.97 Å, so it doesn't simply lie on the face as that was cut."]}, "run_times": ["a search for a fragment's layers with the learned potential PET-MAD (100 atoms): 1,198 s on 16 vCPUs (AMD EPYC).", "anneals by molecular dynamics, and relaxations with a learned potential, and not DFT (92 atoms): 98 s on one shared H100.", "relaxations with a learned potential, and not DFT, 2 runs (92 to 100 atoms): 2 s each on one shared H100.", "rev-vdW-DF2 relaxation of a slab in our DFT code, 9 runs (92 to 100 atoms): 66 to 337 s each on 16 vCPUs (AMD EPYC, Intel Xeon).", "rev-vdW-DF2 single point on a slab in our DFT code, with a search for lower electronic states, 4 runs (92 to 100 atoms): 29 to 335 s each on 16 vCPUs (AMD EPYC, Intel Xeon).", "a search for a fragment's poses with the learned potential PET-MAD (92 atoms): 310 s on 16 vCPUs (AMD EPYC).", "a search for a fragment's poses among spectators with the learned potential PET-MAD (100 atoms): 704 s on 16 vCPUs (Intel Xeon).", "r²SCAN+rVV10 single point on a slab in our DFT code, with a search for lower electronic states, 2 runs (92 to 100 atoms): 113 to 214 s each on 16 vCPUs (AMD EPYC, Intel Xeon).", "optB88-vdW single point on a slab in our DFT code, with a search for lower electronic states, 2 runs (92 to 100 atoms): 71 to 75 s each on 16 vCPUs (Intel Xeon).", "RPBE single point on a slab in our DFT code, with a search for lower electronic states, 2 runs (92 to 100 atoms): 36 to 48 s each on 16 vCPUs (AMD EPYC, Intel Xeon).", "rev-vdW-DF2 force constants of an adsorbate by finite differences in our DFT code, 2 runs (100 atoms): 446 to 579 s each on 16 vCPUs (Intel Xeon)."]}